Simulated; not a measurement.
{"formula": "BiCuS2", "space_group": "R-3m", "property": "refractive index and optical absorption", "method": {"name": "r²SCAN with spin–orbit coupling, by independent particles, with the shift that would give HSE06's gap without the coupling, and without excitons, local fields or phonons", "program": "dft", "known_error": "In our tests it missed 15 measured gaps of compounds of Tl, Pb or Bi by 0.4 eV on average, mostly too low, and eight refractive indices were 4% too high."}, "notes": ["Each transition is smeared by 0.1 eV, which limits how well an onset is placed.", "The remaining notes are on the crystal's structure and ground state.", "r²SCAN+rVV10 puts Cu's and Ag's filled d levels too high, so such a compound's gap is typically 0.6 to 1.1 eV too narrow, and can close.", "With spin–orbit coupling a gap in r²SCAN+rVV10 is usually too narrow, so it needn't be nearer the real one than the gap without."], "caution": "Some of these results are doubtful; see the notes after them.", "structure": {"cell": {"a": 4.152, "c": 21.468}, "sites": [["Bi", "3a", 0, 0, 0], ["Cu", "3b", 0, 0, 0.5], ["S", "6c", 0, 0, 0.4021]], "relaxed_in": "r²SCAN+rVV10", "starting_structure": "a calculated one from the Alexandria database"}, "values": {"refractive_index_at_long_wavelengths": 2.97, "electronic_permittivity": 8.84, "refractive_index_at_589_nm": 3.69, "refractive_index_at_589_nm_by_polarisation": {"across c": 3.7, "along c": 3.68}, "birefringence_at_long_wavelengths": 0.095, "birefringence_at_589_nm": 0.019, "abbe_number": null, "onset_of_direct_absorption_at_1_per_μm_eV": 1.92, "onset_above_band_gap_eV": 0.83, "onset_of_direct_absorption_at_10_per_μm_eV": 2.34, "direct_absorption_at_589_nm_per_μm": 4.4, "efficiency_of_an_ideal_solar_cell_0.5_μm_thick_by_direct_absorption_percent": 11.6}, "ground_state": {"method": "r²SCAN+rVV10", "program": "dft", "energy_above_hull_meV_per_atom": 130, "magnetic_order": "none"}, "notes_on_the_results": {"notes": ["Every transition is moved up by 0.77 eV, which without the coupling would make the least direct gap 2.46 eV, as in HSE06. The coupling narrows r²SCAN's least direct gap by 0.56 eV, to 1.13 eV, which the shift makes 1.90 eV. It narrows r²SCAN's band gap by 0.55 eV, and the same change turns the 1.64 eV in HSE06 into 1.09 eV.", "Some polarisation reaches 1 per μm at 1.90 eV, and at 2.05 eV all of them do, a spread of 0.15 eV. By axis, it is first reached at 1.90 eV across c and 2.05 eV along c.", "Up to 9 eV, the mean ε₂, smoothed by 0.1 eV, has peaks of 13 at 3.1 eV, 11 at 4.1 eV, 12 at 4.7 eV and 6.0 at 6.8 eV.", "Light of 589 nm lies above the direct gap, so the index there is the real part of a complex one, which we haven't tested and which can change fast with the wavelength. The mean index rises by 0.2964 from 656 to 486 nm, for an Abbe number of 9.1, which doesn't count, since the crystal absorbs at or near those wavelengths.", "Sunlight (AM1.5G) offers 44.3 mA/cm² above the band gap of 1.09 eV, of which a film 500 nm thick on a mirror, with no reflection at its front, absorbs 16.3 by direct transitions. With only the radiative loss of a perfect absorber with that gap, a film's efficiency would be 11.6%. With so indirect a gap a real film also absorbs with a phonon's help, as silicon does, and could be far more efficient.", "Without the coupling, by the same functional and shift, absorption would reach 1 per μm at 2.47 eV, which is 0.83 eV above its band gap of 1.64 eV; the spread between polarisations would be 0.43 eV; the index at 589 nm would be 3.16; a film's efficiency would be 7.7%.", "The remaining notes are on the crystal's structure and ground state.", "The crystal lies 130 meV per atom above another structure of this formula, a measured one (COD 9003581) in space group Pnma."]}, "run_times": {"this_property": ["r²SCAN single point, 2 runs (4 atoms): 5 s (108 k-points) and 6 s (392 k-points) on 4 vCPUs (Intel Xeon).", "r²SCAN single point with band energies, 3 runs (4 atoms, 108 k-points): from 7 s (bands at 69 k-points) to 11 s (bands at 45 k-points) on 4 vCPUs (Intel Xeon), summing to 26 s.", "HSE06 single point with band energies (4 atoms, 196 k-points, bands at 3 k-points): 17 s on 16 vCPUs (AMD EPYC).", "r²SCAN+SOC single point with band energies (4 atoms, 108 k-points, with a search for the band edges over many further k-points): 4 s on 16 vCPUs (AMD EPYC).", "r²SCAN+SOC single point with independent-particle optics (4 atoms, 392 k-points, 25,088-point k-mesh for the optics, 86 bands): 8.6 min on 16 vCPUs (Intel Xeon).", "r²SCAN single point with independent-particle optics (4 atoms, 392 k-points, 25,088-point k-mesh for the optics, 43 bands): 37 s on 16 vCPUs (AMD EPYC).", "r²SCAN single point with independent-particle optics (4 atoms, 196 k-points, 43 bands, k·p interpolation between the k-points): 16 s on 4 vCPUs (Intel Xeon).", "Together these used 2.6 vCPU-hours."]}}